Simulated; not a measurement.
{"formula": "C12H42Cl14N6Pb", "space_group": "P-1", "property": "electric field gradients and quadrupole couplings", "method": {"name": "r²SCAN+rVV10", "program": "dft", "known_error": "In our tests on 74 crystals, 83 quadrupole couplings of various elements lay typically 10% from the measured ones, and within 25% four times in five, though small ones can be far off."}, "notes": ["The gradients are for atoms at rest. Vzz is the tensor's principal value of largest size. A coupling is the size of eQVzz/h, for the isotope's tabulated quadrupole moment Q (Stone, IAEA, INDC(NDS)-0833, 2021). A site's number counts its element's sites in the structure's order.", "Spin–orbit coupling is left out, which can move the gradients at and beside Pb. In our tests it moved some heavy elements' by next to nothing, and Bi's in Bi₂Se₃ by over half.", "We haven't compared a gradient at Pb with measurement, so the known error doesn't cover it.", "Our tests had no ²H, and no ¹⁴N in a molecule. Where water or a CH₃, NH₃ or NH₄ group turns, a measured coupling is an average, and can be far smaller.", "The remaining notes are on the crystal's structure and ground state.", "Without spin–orbit coupling, the gap in r²SCAN+rVV10 of a halide of Tl or Pb is typically about 10% too narrow.", "With spin–orbit coupling a gap in r²SCAN+rVV10 is usually too narrow, so it needn't be nearer the real one than the gap without."], "caution": "Some of these results are doubtful; see the notes after them.", "structure": {"cell": {"a": 7.941, "b": 10.044, "c": 11.015, "alpha": 83.6, "beta": 80.97, "gamma": 74.52}, "sites": [["N", "2i", 0.0867, 0.762, 0.2917], ["N", "2i", 0.1732, 0.5975, 0.9028], ["N", "2i", 0.3313, 0.1471, 0.1725], ["H", "2i", -0.0065, 0.7318, 0.2533], ["H", "2i", 0.0147, 0.6465, 0.594], ["H", "2i", 0.0389, 0.8668, 0.3035], ["H", "2i", 0.0508, 0.1796, 0.4693], ["H", "2i", 0.0772, 0.557, 0.8769], ["H", "2i", 0.1377, 0.6137, 0.9951], ["H", "2i", 0.165, 0.5695, 0.3875], ["H", "2i", 0.1637, 0.6921, 0.8536], ["H", "2i", 0.1934, 0.7543, 0.2231], ["H", "2i", 0.2475, 0.7018, 0.4322], ["H", "2i", 0.2269, 0.1057, 0.2095], ["H", "2i", 0.2775, 0.2539, 0.1591], ["H", "2i", 0.2966, 0.4036, 0.7358], ["H", "2i", 0.3631, 0.0458, 0.6487], ["H", "2i", 0.3565, 0.4146, 0.9492], ["H", "2i", 0.38, 0.1099, 0.0877], ["H", "2i", 0.4229, 0.1907, 0.3281], ["H", "2i", 0.4141, 0.8536, 0.8004], ["H", "2i", 0.4467, 0.5589, 0.8996], ["H", "2i", 0.4538, 0.1007, 0.7668], ["H", "2i", 0.4759, 0.6191, 0.2543], ["Pb", "1a", 0, 0, 0], ["C", "2i", 0.0165, 0.2882, 0.4894], ["C", "2i", 0.1321, 0.6779, 0.4072], ["C", "2i", 0.3529, 0.5036, 0.8825], ["C", "2i", 0.3946, 0.4533, 0.7554], ["C", "2i", 0.4705, 0.1206, 0.2544], ["C", "2i", 0.4783, 0.0278, 0.696], ["Cl", "2i", 0.0602, 0.909, 0.7501], ["Cl", "2i", 0.1587, 0.2227, 0.9167], ["Cl", "2i", 0.1625, 0.4623, 0.1832], ["Cl", "2i", 0.2135, 0.3208, 0.5285], ["Cl", "2i", 0.3411, 0.8279, 0.0535], ["Cl", "2i", 0.3485, 0.9323, 0.4189], ["Cl", "2i", 0.4005, 0.5944, 0.6403]], "relaxed_in": "r²SCAN+rVV10", "starting_structure": "a measured one from the Crystallography Open Database"}, "values": {"sites": {"N1": {"Vzz_1e21_V_per_m2": 1.89, "asymmetry": 0.11, "isotope": "14N", "quadrupole_coupling_size_MHz": 0.932, "highest_NQR_line_MHz": 0.724}, "N2": {"Vzz_1e21_V_per_m2": 1.86, "asymmetry": 0.4, "isotope": "14N", "quadrupole_coupling_size_MHz": 0.917, "highest_NQR_line_MHz": 0.779}, "N3": {"Vzz_1e21_V_per_m2": 1.98, "asymmetry": 0.72, "isotope": "14N", "quadrupole_coupling_size_MHz": 0.98, "highest_NQR_line_MHz": 0.91}, "H1": {"Vzz_1e21_V_per_m2": 2.86, "asymmetry": 0.03, "isotope": "2H", "quadrupole_coupling_size_MHz": 0.197, "highest_NQR_line_MHz": 0.149}, "H2": {"Vzz_1e21_V_per_m2": 2.68, "asymmetry": 0.04, "isotope": "2H", "quadrupole_coupling_size_MHz": 0.185, "highest_NQR_line_MHz": 0.141}, "H3": {"Vzz_1e21_V_per_m2": 2.75, "asymmetry": 0.04, "isotope": "2H", "quadrupole_coupling_size_MHz": 0.19, "highest_NQR_line_MHz": 0.144}, "H4": {"Vzz_1e21_V_per_m2": 2.68, "asymmetry": 0.05, "isotope": "2H", "quadrupole_coupling_size_MHz": 0.185, "highest_NQR_line_MHz": 0.141}, "H5": {"Vzz_1e21_V_per_m2": 2.52, "asymmetry": 0.02, "isotope": "2H", "quadrupole_coupling_size_MHz": 0.174, "highest_NQR_line_MHz": 0.132}, "H6": {"Vzz_1e21_V_per_m2": 2.93, "asymmetry": 0.02, "isotope": "2H", "quadrupole_coupling_size_MHz": 0.202, "highest_NQR_line_MHz": 0.153}, "H7": {"Vzz_1e21_V_per_m2": 2.61, "asymmetry": 0.05, "isotope": "2H", "quadrupole_coupling_size_MHz": 0.18, "highest_NQR_line_MHz": 0.138}, "H8": {"Vzz_1e21_V_per_m2": 2.9, "asymmetry": 0.03, "isotope": "2H", "quadrupole_coupling_size_MHz": 0.2, "highest_NQR_line_MHz": 0.151}, "H9": {"Vzz_1e21_V_per_m2": 2.73, "asymmetry": 0.05, "isotope": "2H", "quadrupole_coupling_size_MHz": 0.189, "highest_NQR_line_MHz": 0.144}, "H10": {"Vzz_1e21_V_per_m2": 2.69, "asymmetry": 0.07, "isotope": "2H", "quadrupole_coupling_size_MHz": 0.186, "highest_NQR_line_MHz": 0.143}, "H11": {"Vzz_1e21_V_per_m2": 2.82, "asymmetry": 0.03, "isotope": "2H", "quadrupole_coupling_size_MHz": 0.195, "highest_NQR_line_MHz": 0.148}, "H12": {"Vzz_1e21_V_per_m2": 2.39, "asymmetry": 0.02, "isotope": "2H", "quadrupole_coupling_size_MHz": 0.165, "highest_NQR_line_MHz": 0.125}, "H13": {"Vzz_1e21_V_per_m2": 2.68, "asymmetry": 0.03, "isotope": "2H", "quadrupole_coupling_size_MHz": 0.185, "highest_NQR_line_MHz": 0.14}, "H14": {"Vzz_1e21_V_per_m2": 2.75, "asymmetry": 0.05, "isotope": "2H", "quadrupole_coupling_size_MHz": 0.19, "highest_NQR_line_MHz": 0.145}, "H15": {"Vzz_1e21_V_per_m2": 2.65, "asymmetry": 0.06, "isotope": "2H", "quadrupole_coupling_size_MHz": 0.183, "highest_NQR_line_MHz": 0.14}, "H16": {"Vzz_1e21_V_per_m2": 3.15, "asymmetry": 0.03, "isotope": "2H", "quadrupole_coupling_size_MHz": 0.218, "highest_NQR_line_MHz": 0.165}, "H17": {"Vzz_1e21_V_per_m2": 2.65, "asymmetry": 0.08, "isotope": "2H", "quadrupole_coupling_size_MHz": 0.183, "highest_NQR_line_MHz": 0.141}, "H18": {"Vzz_1e21_V_per_m2": 2.64, "asymmetry": 0.06, "isotope": "2H", "quadrupole_coupling_size_MHz": 0.183, "highest_NQR_line_MHz": 0.14}, "H19": {"Vzz_1e21_V_per_m2": 2.67, "asymmetry": 0.06, "isotope": "2H", "quadrupole_coupling_size_MHz": 0.185, "highest_NQR_line_MHz": 0.141}, "H20": {"Vzz_1e21_V_per_m2": 2.64, "asymmetry": 0.06, "isotope": "2H", "quadrupole_coupling_size_MHz": 0.182, "highest_NQR_line_MHz": 0.139}, "H21": {"Vzz_1e21_V_per_m2": 2.83, "asymmetry": 0.04, "isotope": "2H", "quadrupole_coupling_size_MHz": 0.196, "highest_NQR_line_MHz": 0.149}, "Pb": {"Vzz_1e21_V_per_m2": -8.54, "asymmetry": 0.7}, "C1": {"Vzz_1e21_V_per_m2": 4.88, "asymmetry": 0.25}, "C2": {"Vzz_1e21_V_per_m2": 3.95, "asymmetry": 0.41}, "C3": {"Vzz_1e21_V_per_m2": 3.84, "asymmetry": 0.38}, "C4": {"Vzz_1e21_V_per_m2": 4.68, "asymmetry": 0.23}, "C5": {"Vzz_1e21_V_per_m2": 3.82, "asymmetry": 0.36}, "C6": {"Vzz_1e21_V_per_m2": 5.19, "asymmetry": 0.25}, "Cl1": {"Vzz_1e21_V_per_m2": 2.57, "asymmetry": 0.94, "Vzz_axis": "along c", "isotope": "35Cl", "quadrupole_coupling_size_MHz": 5.07, "highest_NQR_line_MHz": 2.88}, "Cl2": {"Vzz_1e21_V_per_m2": 4.08, "asymmetry": 0.41, "Vzz_axis": "at 87° to the line to its nearest atom, an H", "isotope": "35Cl", "quadrupole_coupling_size_MHz": 8.07, "highest_NQR_line_MHz": 4.15}, "Cl3": {"Vzz_1e21_V_per_m2": -1.7, "asymmetry": 0.34, "Vzz_axis": "at 83° to the line to its nearest atom, an H", "isotope": "35Cl", "quadrupole_coupling_size_MHz": 3.37, "highest_NQR_line_MHz": 1.71}, "Cl4": {"Vzz_1e21_V_per_m2": 34.3, "asymmetry": 0.03, "Vzz_axis": "towards a neighbouring C", "isotope": "35Cl", "quadrupole_coupling_size_MHz": 67.7, "highest_NQR_line_MHz": 33.9}, "Cl5": {"Vzz_1e21_V_per_m2": 2.88, "asymmetry": 0.84, "Vzz_axis": "at 87° to the line to its nearest atom, an H", "isotope": "35Cl", "quadrupole_coupling_size_MHz": 5.7, "highest_NQR_line_MHz": 3.17}, "Cl6": {"Vzz_1e21_V_per_m2": 33.3, "asymmetry": 0.02, "Vzz_axis": "towards a neighbouring C", "isotope": "35Cl", "quadrupole_coupling_size_MHz": 65.8, "highest_NQR_line_MHz": 32.9}, "Cl7": {"Vzz_1e21_V_per_m2": 35.1, "asymmetry": 0.01, "Vzz_axis": "towards a neighbouring C", "isotope": "35Cl", "quadrupole_coupling_size_MHz": 69.3, "highest_NQR_line_MHz": 34.7}}}, "ground_state": {"method": "r²SCAN+rVV10", "program": "dft", "energy_above_hull_meV_per_atom": 84, "magnetic_order": "none"}, "notes_on_the_results": {"notes": ["By Löwdin's projections, Cl4's p orbital along the axis of Vzz holds 1.30 electrons, and the two across it 1.96 each on average; Cl6's p orbital along the axis of Vzz holds 1.32 electrons, and the two across it 1.96 each on average; Cl7's p orbital along the axis of Vzz holds 1.30 electrons, and the two across it 1.96 each on average. These counts move charge from anions to cations, so they compare only between sites with like neighbours, and to about 0.03 electron. In our tests such counts followed large changes of a gradient, but not always those of about 10%.", "Where the asymmetry is near 1, Vzz's sign and axis say little.", "The remaining notes are on the crystal's structure and ground state.", "Its volume ends 6% smaller than in the measured structure from which it began. The calculation leaves out thermal and zero-point expansion."]}, "run_times": {"this_property": ["r²SCAN+rVV10 single point with electric field gradients (75 atoms, 60 k-points): 48 s on 16 vCPUs (Intel Xeon).", "r²SCAN+rVV10 single point (75 atoms, 60 k-points): 67 s on 16 vCPUs (Intel Xeon).", "Together these used 31 vCPU-minutes."]}}